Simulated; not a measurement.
{"formula": "Ca3MgO4", "space_group": "Pmmm", "property": "electric field gradients and quadrupole couplings", "method": {"name": "r²SCAN", "program": "dft", "known_error": "In our tests on 74 crystals, 83 quadrupole couplings of various elements lay typically 10% from the measured ones, and within 25% four times in five, though small ones can be far off."}, "notes": ["The gradients are for atoms at rest. Vzz is the tensor's principal value of largest size. A coupling is the size of eQVzz/h, for the isotope's tabulated quadrupole moment Q (Stone, IAEA, INDC(NDS)-0833, 2021). A site's number counts its element's sites in the structure's order.", "The remaining notes are on the crystal's structure and ground state.", "The gap in r²SCAN is typically 20 to 30% too narrow, by our tests."], "caution": "Some of these results are doubtful; see the notes after them.", "values": {"sites": {"Ca1": {"Vzz_1e21_V_per_m2": 2.16, "asymmetry": 0.89, "isotope": "43Ca", "quadrupole_coupling_size_MHz": 2.13, "highest_NQR_line_MHz": 0.417}, "Ca2": {"Vzz_1e21_V_per_m2": 0.6, "asymmetry": 0.18, "isotope": "43Ca", "quadrupole_coupling_size_MHz": 0.588, "highest_NQR_line_MHz": 0.126}, "Mg": {"Vzz_1e21_V_per_m2": 0.97, "asymmetry": 0.63, "Vzz_axis": "along b (towards a neighbouring O)", "isotope": "25Mg", "quadrupole_coupling_size_MHz": 4.68, "highest_NQR_line_MHz": 1.32}, "O1": {"Vzz_1e21_V_per_m2": 0.45, "asymmetry": 0.91, "isotope": "17O", "quadrupole_coupling_size_MHz": 0.281, "highest_NQR_line_MHz": 0.075}, "O2": {"Vzz_1e21_V_per_m2": 4.71, "asymmetry": 0.12, "isotope": "17O", "quadrupole_coupling_size_MHz": 2.92, "highest_NQR_line_MHz": 0.873}, "O3": {"Vzz_1e21_V_per_m2": -2.59, "asymmetry": 0.35, "isotope": "17O", "quadrupole_coupling_size_MHz": 1.6, "highest_NQR_line_MHz": 0.47}}}, "structure": {"cell": {"a": 3.284, "b": 4.7, "c": 6.607}, "sites": [["Ca", "1a", 0, 0, 0], ["Ca", "2t", 0.5, 0.5, 0.2577], ["Mg", "1c", 0, 0, 0.5], ["O", "1e", 0, 0.5, 0], ["O", "1g", 0, 0.5, 0.5], ["O", "2s", 0.5, 0, 0.2707]], "relaxed_in": "r²SCAN", "starting_structure": "a calculated one from the Open Quantum Materials Database"}, "ground_state": {"method": "r²SCAN", "program": "dft", "energy_above_hull_meV_per_atom": 85, "magnetic_order": "none"}, "notes_on_the_results": {"notes": ["Where the asymmetry is near 1, Vzz's sign and axis say little."]}, "run_times": {"this_property": ["r²SCAN single point with electric field gradients (8 atoms, 360 k-points): 7 s on 4 vCPUs (AMD EPYC)."]}}